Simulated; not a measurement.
{"formula": "Ba8Se3S4", "space_group": "C2/m", "property": "electric field gradients and quadrupole couplings", "method": {"name": "r²SCAN+rVV10", "program": "dft", "known_error": "In our tests on 74 crystals, none a known magnet or with a U, 83 quadrupole couplings lay typically 10% from the measured ones, but small ones can be far off, and in four salts with nearly degenerate d orbitals Fe's Mössbauer splittings were mostly 1.6 to 3 times too large."}, "notes": ["The gradients are for atoms at rest. Vzz is the tensor's principal value of largest size. A coupling is the size of eQVzz/h, for the isotope's tabulated quadrupole moment Q (Stone, IAEA, INDC(NDS)-0833, 2021). A site's number counts its element's sites in the structure's order.", "The gradients are those of the magnetic state, whose order, uneven filling of the orbitals or slight distortion can give a site a gradient or an asymmetry that the structure's symmetry forbids. Where it makes a site's atoms differ, the largest is given. An NQR line leaves out the hyperfine field of that order, which would split it."], "caution": "Some of these results are doubtful; see the notes after them.", "values": {"sites": {"Ba1": {"Vzz_1e21_V_per_m2": 0.92, "asymmetry": 0.98, "isotope": "137Ba", "quadrupole_coupling_size_MHz": 5.26, "highest_NQR_line_MHz": 3.02}, "Ba2": {"Vzz_1e21_V_per_m2": 9.02, "asymmetry": 0.2, "isotope": "137Ba", "quadrupole_coupling_size_MHz": 51.4, "highest_NQR_line_MHz": 25.9}, "Ba3": {"Vzz_1e21_V_per_m2": 8.8, "asymmetry": 0.1, "isotope": "137Ba", "quadrupole_coupling_size_MHz": 50.2, "highest_NQR_line_MHz": 25.2}, "Ba4": {"Vzz_1e21_V_per_m2": 9.24, "asymmetry": 0.1, "isotope": "137Ba", "quadrupole_coupling_size_MHz": 52.7, "highest_NQR_line_MHz": 26.4}, "Se1": {"Vzz_1e21_V_per_m2": 1.77, "asymmetry": 0.88}, "Se2": {"Vzz_1e21_V_per_m2": 1.63, "asymmetry": 0.88}, "S1": {"Vzz_1e21_V_per_m2": 0.58, "asymmetry": 0.95, "Vzz_axis": "at 43° to its shortest bond (to Ba)", "isotope": "33S", "quadrupole_coupling_size_MHz": 0.981, "highest_NQR_line_MHz": 0.559}, "S2": {"Vzz_1e21_V_per_m2": -0.16, "asymmetry": 0.97, "Vzz_axis": "at 35° to its shortest bond (to Ba)", "isotope": "33S", "quadrupole_coupling_size_MHz": 0.271, "highest_NQR_line_MHz": 0.155}, "S3": {"Vzz_1e21_V_per_m2": -0.68, "asymmetry": 0.91, "Vzz_axis": "at 12° to its shortest bond (to Ba)", "isotope": "33S", "quadrupole_coupling_size_MHz": 1.14, "highest_NQR_line_MHz": 0.643}}}, "structure": {"cell": {"a": 12.936, "b": 12.938, "c": 9.133, "beta": 134.89}, "sites": [["Ba", "4g", 0, 0.2526, 0], ["Ba", "4h", 0, 0.2559, 0.5], ["Ba", "4i", 0.2586, 0, 0.5059], ["Ba", "4i", 0.2593, 0, 0.0125], ["Se", "2a", 0, 0, 0], ["Se", "4e", 0.25, 0.25, 0], ["S", "2b", 0, 0.5, 0], ["S", "2d", 0, 0.5, 0.5], ["S", "4f", 0.25, 0.25, 0.5]], "relaxed_in": "r²SCAN+rVV10", "starting_structure": "a calculated one from the Alexandria database"}, "ground_state": {"method": "r²SCAN+rVV10", "program": "dft", "energy_above_hull_meV_per_atom": 31, "magnetic_order": "ferromagnetic", "kind_of_order_is_decided_in_this_method": false}, "notes_on_the_results": {"notes": ["By Löwdin's projections, S1's p orbital along the axis of Vzz holds 1.61 electrons, and the two across it 1.61 each on average; S2's p orbital along the axis of Vzz holds 1.60 electrons, and the two across it 1.60 each on average; S3's p orbital along the axis of Vzz holds 1.62 electrons, and the two across it 1.61 each on average. These counts move charge from anions to cations, so they compare only between sites with like neighbours, and to about 0.03 electron. In our tests an imbalance of under 0.2 electron followed the gradient poorly.", "At Ba1, Ba2, Ba3, Ba4, Se1 and Se2, a coarser mesh of k-points may change the gradient by up to a quarter, or by 0.04 × 10²¹ V/m² where it is small.", "Where the asymmetry is near 1, Vzz's sign and axis say little.", "The remaining notes are on the crystal's structure and ground state.", "The magnetic order is undecided, since a rougher run with opposed spins, which are slight within the atomic spheres, ended near or below parallel spins and wasn't followed up. DFT often gives a metal weak moments that the real one lacks, so this one's may not be real."]}, "run_times": {"this_property": ["r²SCAN+rVV10 single point with electric field gradients, 2 runs (15 atoms, spin-polarised): 2.7 min (7×7×7 k-mesh) and 2.7 min (192 k-points) on 16 vCPUs (AMD EPYC).", "r²SCAN+rVV10 single point (15 atoms, 192 k-points, spin-polarised): 2.6 min on 16 vCPUs (AMD EPYC).", "Together these used 2.1 vCPU-hours."]}}